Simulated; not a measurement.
{"formula": "C2H3AgN4", "space_group": "C2/c", "property": "Seebeck coefficient against doping and temperature", "of": {"carriers": "electrons"}, "method": {"name": "Boltzmann equation at a constant relaxation time, on HSE06's bands with spin–orbit coupling, as our own script fitted them to its levels and r²SCAN's", "program": "The DFT code and BoltzTraP2 26.3.1", "known_error": "In our only tests with gaps over 1 eV in r²SCAN, on three oxides and TiCoSb, whose gaps reach 2.2 eV, it fell short of all 14 measured coefficients, typically by a third."}, "notes": ["BoltzTraP2 interpolated the bands from 147 k-points that symmetry leaves distinct, and misses further points near the edges by about 1 meV.", "Each mass is that of one parabolic band with as many electrons and the same conductivity or Seebeck coefficient.", "The values without an axis are for grains of all orientations side by side. In so low a symmetry the axes are the conductivity's principal ones, which are found anew at each doping and temperature.", "While one sign of carrier conducts, the coefficient depends on how the relaxation time changes with energy, and not on its length. The second set of values has scattering in proportion to the density of states, which in doped crystals missed measurements by more, nearly always falling short, and sometimes had the wrong sign.", "The highest power factor is sought among the dopings of 10¹⁷ to 10²¹ per cm³ that give the coefficient the carriers' own sign, and leave the Fermi level within 0.5 eV of the gap.", "Doping only moves the Fermi level in the static crystal's bands, which is crude at 10²¹ per cm³. Phonon drag and polarons are left out, and whether the crystal can be so doped or so heated isn't calculated.", "The remaining notes are on the crystal's structure and ground state.", "Another structure of this formula may hold other molecules, as an isomer does, and then isn't a form of the same compound.", "The gap in r²SCAN+rVV10 is typically 20 to 30% too narrow, by our tests."], "caution": "The crystal's structure or ground state is in some doubt; see the notes after the results.", "values": {"net_doping_per_cm3": [1e+18, 1e+19, 1e+20, 1e+21], "seebeck_coefficient_microvolt_per_K": {"300 K": [-558, -361, -175, -47], "600 K": [-647, -449, -255, -85], "900 K": [-692, -494, -297, -110]}, "seebeck_coefficient_with_scattering_by_density_of_states_microvolt_per_K": {"300 K": [-501, -305, -126, -6], "600 K": [-589, -391, -199, -49], "900 K": [-643, -445, -250, -83]}, "seebeck_coefficient_by_axis_microvolt_per_K": {"best conducting": {"300 K": [-562, -365, -180, -66], "600 K": [-663, -465, -272, -109], "900 K": [-713, -515, -318, -132]}, "second": {"300 K": [-555, -358, -172, -27], "600 K": [-632, -434, -238, -51], "900 K": [-666, -468, -270, -73]}, "third": {"300 K": [-553, -356, -169, -17], "600 K": [-627, -429, -232, -41], "900 K": [-661, -463, -264, -66]}}, "conductivity_over_relaxation_time_1e18_per_ohm_m_s": {"300 K": [0.017, 0.16, 1.6, 12], "600 K": [0.014, 0.14, 1.4, 10], "900 K": [0.012, 0.12, 1.1, 9.0]}, "conductivity_over_relaxation_time_by_axis_1e18_per_ohm_m_s": {"best conducting": {"300 K": [0.024, 0.24, 2.3, 20], "600 K": [0.022, 0.22, 2.1, 19], "900 K": [0.02, 0.2, 2.0, 18]}, "second": {"300 K": [0.013, 0.13, 1.3, 7.8], "600 K": [0.01, 0.1, 0.99, 6.2], "900 K": [0.0078, 0.078, 0.75, 5.0]}, "third": {"300 K": [0.013, 0.13, 1.2, 6.8], "600 K": [0.0097, 0.097, 0.92, 5.3], "900 K": [0.0072, 0.071, 0.68, 4.3]}}, "fermi_level_above_the_conduction_band_bottom_eV": {"300 K": [-0.1, -0.04, 0.03, 0.18], "600 K": [-0.27, -0.15, -0.02, 0.16], "900 K": [-0.45, -0.27, -0.09, 0.14]}, "conductivity_mass_in_electron_masses": {"300 K": [1.7, 1.7, 1.8, 2.4], "600 K": [2.0, 2.0, 2.1, 2.8], "900 K": [2.4, 2.4, 2.5, 3.1]}, "seebeck_mass_in_electron_masses": {"300 K": [1.6, 1.6, 1.7, 1.6], "600 K": [1.6, 1.6, 1.6, 1.5], "900 K": [1.5, 1.5, 1.5, 1.4]}, "highest_power_factor_over_relaxation_time_1e10_W_per_m_K2_s": {"300 K": 5.1, "600 K": 11, "900 K": 14}, "doping_at_that_power_factor_per_cm3": {"300 K": 2e+20, "600 K": 3e+20, "900 K": 4e+20}, "seebeck_coefficient_at_that_power_factor_microvolt_per_K": {"300 K": -140, "600 K": -164, "900 K": -180}, "gap_of_these_bands_eV": 4.85}, "structure": {"cell": {"a": 9.463, "b": 11.384, "c": 7.483, "beta": 96.68}, "sites": [["Ag", "8f", 0.1222, 0.1191, 0.1268], ["C", "8f", 0.0681, 0.3727, 0.5467], ["C", "8f", 0.1227, 0.2594, 0.6218], ["N", "8f", 0.0737, 0.1545, 0.565], ["N", "8f", 0.1475, 0.0759, 0.6723], ["N", "8f", 0.2249, 0.246, 0.7596], ["N", "8f", 0.2376, 0.1299, 0.7894], ["H", "8f", 0.0404, 0.3871, 0.9216], ["H", "8f", 0.0633, 0.3726, 0.4004], ["H", "8f", 0.1356, 0.4451, 0.6007]], "relaxed_in": "r²SCAN+rVV10", "starting_structure": "a measured one from the Crystallography Open Database"}, "ground_state": {"method": "r²SCAN+rVV10", "program": "dft", "energy_above_hull_meV_per_atom": 287, "magnetic_order": "none"}, "notes_on_the_results": {"notes": ["The bands are r²SCAN's, corrected by a fit to HSE06's own levels at 36 k-points. Near the edges the fit misses a point that is left out of it by about 6 meV, on average.", "The bands have a gap of 4.85 eV, against a gap of 3.53 eV in r²SCAN with spin–orbit coupling.", "Within 0.3 eV of their bottom, the conduction bands have minima at the zone-boundary point k = (0, 1, 0) (one valley). Here k is in the reciprocal axes of the conventional cell. Valleys with a barrier of under 15 meV between them count as one.", "The remaining notes are on the crystal's structure and ground state.", "The crystal's strongest bonds, judged by their lengths, formed layers before its relaxation, and now form a three-dimensional network.", "Another structure of this formula, in space group C2/c too but with its atoms arranged differently, lies 73 meV per atom below the crystal."]}, "run_times": {"this_property": ["r²SCAN single point (40 atoms, 3×3×3 k-mesh): 19 s on 4 vCPUs (AMD EPYC).", "r²SCAN single point (40 atoms, 96 k-points): 11 s on 16 vCPUs (AMD EPYC).", "r²SCAN single point with band energies, 2 runs (40 atoms, 3×3×3 k-mesh): 12 s (bands at 74 k-points) and 13 s (bands at 31 k-points) on 16 vCPUs (AMD EPYC).", "r²SCAN+SOC single point with band energies, 5 runs (40 atoms, 3×3×3 k-mesh): from 15 s (bands at 16 k-points) to 2.5 min (bands at 69 k-points) on 16 vCPUs, summing to 5.9 min.", "Gaussian-process model of a hybrid's correction to the bands, 3 runs: 2 s each on 4 vCPUs (AMD EPYC), summing to 6 s.", "HSE06+SOC single point with band energies, 4 runs (40 atoms, 12 k-points, light settings): from 2.3 min (bands at 9 k-points) to 4.5 min (bands at 6 k-points) on 32 vCPUs (Intel Xeon), summing to 12 min.", "BoltzTraP2, band interpolation and Boltzmann transport (40 atoms, 20 bands, 147 irreducible k-points): 6 s on 4 vCPUs (AMD EPYC).", "BoltzTraP2, band interpolation and search for valleys (40 atoms, 20 bands, 147 irreducible k-points): 3 s on 4 vCPUs (AMD EPYC).", "Together these used 8.3 vCPU-hours."]}}